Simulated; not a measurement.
{"formula": "RbKWS4", "space_group": "P2_1/m", "property": "spin–orbit splittings at the band edges", "method": {"name": "r²SCAN with spin–orbit coupling", "program": "dft", "known_error": "In our tests on 11 semiconductors with no atom heavier than tellurium, r²SCAN's split-off energies were typically 5% under the measured ones (in Carrier and Wei, arXiv:cond-mat/0403409), while its gaps are usually too narrow, and its spin splittings have had only one test against measurement (Sakano et al., arXiv:1205.3005)."}, "notes": ["The bands, and so the gap, were made self-consistent with spin–orbit coupling, with no atom moved.", "The crystal has an inversion, which with time reversal keeps every level twofold, so no band's spins are split.", "Coordinates of k are in the reciprocal axes of the conventional cell.", "The remaining notes are on the crystal's structure and ground state.", "The gap in r²SCAN+rVV10 is typically 20 to 30% too narrow, by our tests."], "values": {"r²SCAN_gap_without_the_coupling_eV": 2.25, "r²SCAN_gap_with_the_coupling_eV": 2.24, "valence_top_at": "zone-boundary point k = (0.5, 0, 0)", "conduction_bottom_at": "near k = (0.17, 0, −0.25)", "valence_spin_splitting_meV": 0, "valence_spin_splitting_coefficient_α_eV_Å": 0, "conduction_spin_splitting_meV": 0, "conduction_spin_splitting_coefficient_α_eV_Å": 0}, "structure": {"cell": {"a": 6.486, "b": 6.897, "c": 9.627, "beta": 111.09}, "sites": [["Rb", "2e", 0.1298, 0.25, 0.392], ["K", "2e", 0.3007, 0.25, 0.9882], ["W", "2e", 0.6687, 0.25, 0.7758], ["S", "2e", 0.8266, 0.25, 0.0211], ["S", "2e", 0.9178, 0.25, 0.6706], ["S", "4f", 0.4574, -0.0053, 0.7055]], "relaxed_in": "r²SCAN+rVV10", "starting_structure": "a calculated one from the Alexandria database"}, "ground_state": {"method": "r²SCAN+rVV10", "program": "dft", "energy_above_hull_meV_per_atom": 1, "magnetic_order": "none"}, "notes_on_the_results": {"notes": ["Without the coupling, neither edge is a threefold level that lies clear of the other bands, so no split-off energy is given."]}, "run_times": {"this_property": ["r²SCAN single point, 2 runs (14 atoms): 12 s (24 k-points) and 26 s (96 k-points) on 4 vCPUs (Intel Xeon).", "r²SCAN single point with band energies, 2 runs (14 atoms, 24 k-points): 21 s (bands at 40 k-points) and 25 s (bands at 85 k-points) on 16 vCPUs (Intel Xeon).", "r²SCAN single point with band energies, 2 runs (14 atoms, 24 k-points): 14 s (bands at 10 k-points) and 22 s (bands at 30 k-points) on 4 vCPUs (Intel Xeon).", "r²SCAN+SOC single point with band energies (14 atoms, 24 k-points, with a search for the band edges over many further k-points): 41 s on 16 vCPUs (Intel Xeon).", "Together these used 28 vCPU-minutes."]}}